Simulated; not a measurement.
{"formula": "K2Sr2TeO6", "space_group": "C2/m", "property": "Bader charges", "method": {"name": "r²SCAN, with Bader's analysis of the density", "program": "our DFT code", "known_error": "In our tests on over 100 crystals, our DFT code's and VASP's mean charges of an element differed by 0.01 e in the median, and by about 0.3 e at most, in perchlorates, where our DFT code's match a calculation with all the electrons."}, "notes": ["A Bader charge is not an oxidation state: in a salt it's usually smaller, and in an alloy it also counts how the atoms share the space.", "Our own script averages the atoms' charges, and gives any maximum of the density on a bond between two like atoms of a non-metal or metalloid to those atoms.", "The values leave out spin–orbit coupling.", "The remaining notes are on the crystal's structure and ground state.", "The gap in r²SCAN is typically 20 to 30% too narrow, by our tests."], "values": {"mean_charges_e": {"K": 0.85, "Sr": 1.59, "Te": 3.32, "O": -1.37}, "mean_basin_volumes_Å3": {"K": 21.1, "Sr": 17.6, "Te": 8.9, "O": 17.4}}, "structure": {"cell": {"a": 6.191, "b": 10.332, "c": 6.528, "beta": 106.25}, "sites": [["K", "4g", 0, 0.1625, 0], ["Sr", "4h", 0, 0.3378, 0.5], ["Te", "2c", 0, 0, 0.5], ["O", "4i", 0.2038, 0, 0.3191], ["O", "8j", 0.1842, 0.1369, 0.6732]], "relaxed_in": "r²SCAN", "starting_structure": "a calculated one from the Alexandria database"}, "ground_state": {"method": "r²SCAN", "program": "our DFT code", "energy_above_hull_meV_per_atom": 43, "magnetic_order": "none"}, "notes_on_the_results": {"notes": ["The basins leave out 5% of the cell, where the density is under 0.001 electrons per bohr³."]}, "run_times": {"this_property": ["Our DFT code, r²SCAN single point with Bader charges (11 atoms, 192 k-points): 30 s on 4 vCPUs (Intel Xeon)."]}}